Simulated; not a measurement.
{"formula": "C4H6FN3Zn", "space_group": "I-42d", "property": "infrared spectrum", "method": {"name": "r²SCAN+rVV10, from the harmonic vibrations at Γ and the Born charges, with the response to a field in r²SCAN", "program": "dft", "known_error": "In our tests of r²SCAN on 200 measured infrared and Raman lines of 41 crystals, half of the frequencies were within 1.6% and nine in ten within 7%, soft ones worst, but no intensity was compared with a measurement."}, "notes": ["By symmetry, the optical modes are 21A1 + 21B1, seen in Raman spectra alone; 23B2 + 44E, seen in both Raman and infrared spectra; and 24A2, seen in neither.", "Only a few kinds of bond are examined in naming a mode's motion, so it may also stretch others.", "The lines are at their harmonic, transverse frequencies. Stability away from Γ wasn't calculated. Intensities are areas, averaged over directions and for a mole of the formula as it's written. A relative one has the largest as 100, and is null where symmetry forbids the line. Brackets give the direction of the field that is absorbed. Only the main shares of the kinetic energy are given.", "Harmonic stretches of bonds to H lie several per cent above the real ones.", "The remaining notes are on the crystal's structure and ground state.", "The gap in r²SCAN+rVV10 is typically 20 to 30% too narrow, by our tests."], "caution": "Some of these results are doubtful; see the notes after them.", "structure": {"cell": {"a": 13.33, "c": 6.452}, "sites": [["Zn", "8d", 0.1924, 0.25, 0.125], ["C", "16e", 0.0103, 0.1543, 0.7933], ["C", "16e", 0.0215, 0.7113, 0.2704], ["N", "8d", 0.0411, 0.25, 0.125], ["N", "16e", 0.1165, 0.7259, 0.2186], ["H", "16e", 0.0265, 0.0764, 0.8344], ["H", "16e", 0.0493, 0.6559, 0.5722], ["H", "16e", 0.0789, 0.1849, 0.7275], ["F", "8d", 0.6849, 0.25, 0.125]], "relaxed_in": "r²SCAN+rVV10", "starting_structure": "a measured one from the Crystallography Open Database"}, "values": {"infrared_active_lines": 67, "strongest_line_cm-1": 1427, "its_intensity_km_per_mol": 235, "total_intensity_km_per_mol": 1500, "highest_polar_longitudinal_frequency_cm-1": 3146, "lines": [{"frequency_cm-1": 11, "symmetry": "A2", "relative_intensity": null, "raman_active": false, "kinetic_energy": "F 57%, Zn 19%"}, {"frequency_cm-1": 40, "symmetry": "E (⊥ c)", "relative_intensity": 3, "raman_active": true, "kinetic_energy": "F 75%, N 16%"}, {"frequency_cm-1": 47, "symmetry": "B2 (∥ c)", "relative_intensity": 0, "raman_active": true, "kinetic_energy": "F 66%, C 18%"}, {"frequency_cm-1": 84, "symmetry": "B2 (∥ c)", "relative_intensity": 0, "raman_active": true, "kinetic_energy": "C 34%, F 25%, N 24%", "motion": "shifts C₄H₆N₃ groups"}, {"frequency_cm-1": 87, "symmetry": "A2", "relative_intensity": null, "raman_active": false, "kinetic_energy": "Zn 44%, F 41%"}, {"frequency_cm-1": 99, "symmetry": "E (⊥ c)", "relative_intensity": 0, "raman_active": true, "kinetic_energy": "C 54%, N 16%, H 16%"}, {"frequency_cm-1": 116, "symmetry": "A2", "relative_intensity": null, "raman_active": false, "kinetic_energy": "C 55%, N 22%", "motion": "shifts C₄H₆N₃ groups"}, {"frequency_cm-1": 126, "symmetry": "E (⊥ c)", "relative_intensity": 0, "raman_active": true, "kinetic_energy": "C 51%, N 30%", "motion": "shifts C₄H₆N₃ groups"}, {"frequency_cm-1": 136, "symmetry": "A2", "relative_intensity": null, "raman_active": false, "kinetic_energy": "Zn 34%, C 33%, N 25%", "motion": "shifts C₄H₆N₃ groups"}, {"frequency_cm-1": 139, "symmetry": "A1", "relative_intensity": null, "raman_active": true, "kinetic_energy": "Zn 44%, C 31%, N 20%"}, {"frequency_cm-1": 141, "symmetry": "B2 (∥ c)", "relative_intensity": 0, "raman_active": true, "kinetic_energy": "Zn 64%"}, {"frequency_cm-1": 151, "symmetry": "E (⊥ c)", "relative_intensity": 0, "raman_active": true, "kinetic_energy": "C 41%, Zn 23%, H 19%", "motion": "turns C₄H₆N₃ groups"}, {"frequency_cm-1": 154, "symmetry": "B1", "relative_intensity": null, "raman_active": true, "kinetic_energy": "C 64%, H 27%", "motion": "turns C₄H₆N₃ groups"}, {"frequency_cm-1": 159, "symmetry": "B2 (∥ c)", "relative_intensity": 0, "raman_active": true, "kinetic_energy": "C 44%, N 28%, H 21%", "motion": "turns C₄H₆N₃ groups"}, {"frequency_cm-1": 162, "symmetry": "E (⊥ c)", "relative_intensity": 3, "raman_active": true, "kinetic_energy": "C 36%, Zn 30%, N 19%"}, {"frequency_cm-1": 164, "symmetry": "B1", "relative_intensity": null, "raman_active": true, "kinetic_energy": "Zn 62%"}, {"frequency_cm-1": 177, "symmetry": "A1", "relative_intensity": null, "raman_active": true, "kinetic_energy": "C 50%, H 24%, Zn 19%", "motion": "turns C₄H₆N₃ groups"}, {"frequency_cm-1": 178, "symmetry": "A2", "relative_intensity": null, "raman_active": false, "kinetic_energy": "Zn 46%, N 28%, C 19%"}, {"frequency_cm-1": 182, "symmetry": "E (⊥ c)", "relative_intensity": 22, "raman_active": true, "kinetic_energy": "Zn 42%, C 22%, N 16%"}, {"frequency_cm-1": 192, "symmetry": "A2", "relative_intensity": null, "raman_active": false, "kinetic_energy": "N 40%, C 32%"}, {"frequency_cm-1": 194, "symmetry": "B2 (∥ c)", "relative_intensity": 15, "raman_active": true, "kinetic_energy": "Zn 64%, C 22%"}, {"frequency_cm-1": 197, "symmetry": "E (⊥ c)", "relative_intensity": 3, "raman_active": true, "kinetic_energy": "H 75%, Zn 17%", "motion": "bends C₄H₆N₃ groups"}, {"frequency_cm-1": 206, "symmetry": "A2", "relative_intensity": null, "raman_active": false, "kinetic_energy": "H 60%, C 21%", "motion": "bends C₄H₆N₃ groups"}, {"frequency_cm-1": 214, "symmetry": "B2 (∥ c)", "relative_intensity": 2, "raman_active": true, "kinetic_energy": "H 83%", "motion": "bends C₄H₆N₃ groups"}, {"frequency_cm-1": 216, "symmetry": "E (⊥ c)", "relative_intensity": 0, "raman_active": true, "kinetic_energy": "Zn 40%, N 18%, C 17%"}, {"frequency_cm-1": 225, "symmetry": "A2", "relative_intensity": null, "raman_active": false, "kinetic_energy": "N 31%, H 26%, C 24%"}, {"frequency_cm-1": 229, "symmetry": "E (⊥ c)", "relative_intensity": 26, "raman_active": true, "kinetic_energy": "N 33%, C 27%, H 17%", "motion": "turns C₄H₆N₃ groups"}, {"frequency_cm-1": 233, "symmetry": "A1", "relative_intensity": null, "raman_active": true, "kinetic_energy": "C 32%, Zn 26%, F 17%"}, {"frequency_cm-1": 237, "symmetry": "B1", "relative_intensity": null, "raman_active": true, "kinetic_energy": "C 51%, Zn 19%, H 18%", "motion": "shifts C₄H₆N₃ groups"}, {"frequency_cm-1": 242, "symmetry": "B2 (∥ c)", "relative_intensity": 0, "raman_active": true, "kinetic_energy": "N 75%", "motion": "bends C₄H₆N₃ groups"}, {"frequency_cm-1": 247, "symmetry": "E (⊥ c)", "relative_intensity": 2, "raman_active": true, "kinetic_energy": "C 33%, Zn 23%, N 22%"}, {"frequency_cm-1": 254, "symmetry": "B2 (∥ c)", "relative_intensity": 11, "raman_active": true, "kinetic_energy": "C 39%, H 30%, N 25%", "motion": "turns C₄H₆N₃ groups"}, {"frequency_cm-1": 256, "symmetry": "A2", "relative_intensity": null, "raman_active": false, "kinetic_energy": "N 37%, H 35%, C 27%", "motion": "bends C₄H₆N₃ groups"}, {"frequency_cm-1": 266, "symmetry": "E (⊥ c)", "relative_intensity": 0, "raman_active": true, "kinetic_energy": "H 47%, N 21%, C 20%", "motion": "bends C₄H₆N₃ groups"}, {"frequency_cm-1": 283, "symmetry": "A1", "relative_intensity": null, "raman_active": true, "kinetic_energy": "F 38%, H 36%, C 21%", "motion": "bends C₄H₆N₃ groups"}, {"frequency_cm-1": 292, "symmetry": "E (⊥ c)", "relative_intensity": 8, "raman_active": true, "kinetic_energy": "H 48%, N 22%, C 18%", "motion": "bends C₄H₆N₃ groups"}, {"frequency_cm-1": 293, "symmetry": "B1", "relative_intensity": null, "raman_active": true, "kinetic_energy": "F 64%, Zn 15%"}, {"frequency_cm-1": 307, "symmetry": "A1", "relative_intensity": null, "raman_active": true, "kinetic_energy": "H 58%, F 20%, C 16%", "motion": "bends C₄H₆N₃ groups"}, {"frequency_cm-1": 307, "symmetry": "B1", "relative_intensity": null, "raman_active": true, "kinetic_energy": "H 83%", "motion": "bends C₄H₆N₃ groups"}, {"frequency_cm-1": 344, "symmetry": "E (⊥ c)", "relative_intensity": 77, "raman_active": true, "kinetic_energy": "F 33%, C 22%, Zn 19%"}, {"frequency_cm-1": 360, "symmetry": "E (⊥ c)", "relative_intensity": 0, "raman_active": true, "kinetic_energy": "F 31%, C 24%, N 23%"}, {"frequency_cm-1": 362, "symmetry": "B1", "relative_intensity": null, "raman_active": true, "kinetic_energy": "C 35%, N 32%, F 17%", "motion": "bends C₄H₆N₃ groups"}, {"frequency_cm-1": 365, "symmetry": "A1", "relative_intensity": null, "raman_active": true, "kinetic_energy": "C 40%, N 28%, H 22%", "motion": "bends C₄H₆N₃ groups"}, {"frequency_cm-1": 377, "symmetry": "E (⊥ c)", "relative_intensity": 8, "raman_active": true, "kinetic_energy": "C 42%, H 28%, N 22%", "motion": "bends C₄H₆N₃ groups"}, {"frequency_cm-1": 377, "symmetry": "A1", "relative_intensity": null, "raman_active": true, "kinetic_energy": "C 36%, H 27%, N 19%", "motion": "bends C₄H₆N₃ groups"}, {"frequency_cm-1": 394, "symmetry": "B1", "relative_intensity": null, "raman_active": true, "kinetic_energy": "C 46%, H 27%, N 21%", "motion": "bends C₄H₆N₃ groups"}, {"frequency_cm-1": 421, "symmetry": "A2", "relative_intensity": null, "raman_active": false, "kinetic_energy": "F 71%", "motion": "stretches Zn–F"}, {"frequency_cm-1": 426, "symmetry": "B2 (∥ c)", "relative_intensity": 59, "raman_active": true, "kinetic_energy": "F 76%", "motion": "stretches Zn–F"}, {"frequency_cm-1": 437, "symmetry": "E (⊥ c)", "relative_intensity": 11, "raman_active": true, "kinetic_energy": "F 92%", "motion": "stretches Zn–F"}, {"frequency_cm-1": 488, "symmetry": "E (⊥ c)", "relative_intensity": 0, "raman_active": true, "kinetic_energy": "N 42%, C 32%, H 25%", "motion": "bends C₄H₆N₃ groups"}, {"frequency_cm-1": 495, "symmetry": "B2 (∥ c)", "relative_intensity": 8, "raman_active": true, "kinetic_energy": "N 40%, C 28%, H 22%", "motion": "bends C₄H₆N₃ groups"}, {"frequency_cm-1": 500, "symmetry": "A2", "relative_intensity": null, "raman_active": false, "kinetic_energy": "N 37%, C 27%, H 21%", "motion": "bends C₄H₆N₃ groups"}, {"frequency_cm-1": 629, "symmetry": "E (⊥ c)", "relative_intensity": 6, "raman_active": true, "kinetic_energy": "C 74%, H 18%", "motion": "bends C₄H₆N₃ groups"}, {"frequency_cm-1": 630, "symmetry": "A1", "relative_intensity": null, "raman_active": true, "kinetic_energy": "C 75%, H 17%", "motion": "bends C₄H₆N₃ groups"}, {"frequency_cm-1": 632, "symmetry": "B1", "relative_intensity": null, "raman_active": true, "kinetic_energy": "C 74%, H 18%", "motion": "bends C₄H₆N₃ groups"}, {"frequency_cm-1": 703, "symmetry": "B1", "relative_intensity": null, "raman_active": true, "kinetic_energy": "N 62%, C 29%", "motion": "bends C₄H₆N₃ groups"}, {"frequency_cm-1": 704, "symmetry": "E (⊥ c)", "relative_intensity": 3, "raman_active": true, "kinetic_energy": "N 42%, C 42%, H 16%", "motion": "bends C₄H₆N₃ groups"}, {"frequency_cm-1": 704, "symmetry": "E (⊥ c)", "relative_intensity": 0, "raman_active": true, "kinetic_energy": "N 59%, C 31%", "motion": "bends C₄H₆N₃ groups"}, {"frequency_cm-1": 704, "symmetry": "B2 (∥ c)", "relative_intensity": 0, "raman_active": true, "kinetic_energy": "C 45%, N 39%, H 16%", "motion": "bends C₄H₆N₃ groups"}, {"frequency_cm-1": 706, "symmetry": "A1", "relative_intensity": null, "raman_active": true, "kinetic_energy": "N 62%, C 29%", "motion": "bends C₄H₆N₃ groups"}, {"frequency_cm-1": 707, "symmetry": "A2", "relative_intensity": null, "raman_active": false, "kinetic_energy": "C 44%, N 40%, H 16%", "motion": "bends C₄H₆N₃ groups"}, {"frequency_cm-1": 783, "symmetry": "B2 (∥ c)", "relative_intensity": 4, "raman_active": true, "kinetic_energy": "C 46%, N 40%", "motion": "bends C₄H₆N₃ groups"}, {"frequency_cm-1": 783, "symmetry": "E (⊥ c)", "relative_intensity": 2, "raman_active": true, "kinetic_energy": "C 46%, N 40%", "motion": "bends C₄H₆N₃ groups"}, {"frequency_cm-1": 788, "symmetry": "A2", "relative_intensity": null, "raman_active": false, "kinetic_energy": "C 46%, N 41%", "motion": "bends C₄H₆N₃ groups"}, {"frequency_cm-1": 993, "symmetry": "A1", "relative_intensity": null, "raman_active": true, "kinetic_energy": "H 67%, C 21%", "motion": "bends C₄H₆N₃ groups"}, {"frequency_cm-1": 996, "symmetry": "E (⊥ c)", "relative_intensity": 4, "raman_active": true, "kinetic_energy": "H 67%, C 21%", "motion": "bends C₄H₆N₃ groups"}, {"frequency_cm-1": 999, "symmetry": "B1", "relative_intensity": null, "raman_active": true, "kinetic_energy": "H 67%, C 21%", "motion": "bends C₄H₆N₃ groups"}, {"frequency_cm-1": 1032, "symmetry": "B2 (∥ c)", "relative_intensity": 0, "raman_active": true, "kinetic_energy": "H 58%, C 24%, N 18%", "motion": "bends C₄H₆N₃ groups"}, {"frequency_cm-1": 1032, "symmetry": "A2", "relative_intensity": null, "raman_active": false, "kinetic_energy": "H 59%, C 24%, N 17%", "motion": "bends C₄H₆N₃ groups"}, {"frequency_cm-1": 1033, "symmetry": "E (⊥ c)", "relative_intensity": 0, "raman_active": true, "kinetic_energy": "H 59%, C 24%, N 18%", "motion": "bends C₄H₆N₃ groups"}, {"frequency_cm-1": 1042, "symmetry": "E (⊥ c)", "relative_intensity": 4, "raman_active": true, "kinetic_energy": "H 61%, C 35%", "motion": "bends C₄H₆N₃ groups"}, {"frequency_cm-1": 1047, "symmetry": "B1", "relative_intensity": null, "raman_active": true, "kinetic_energy": "H 61%, C 35%", "motion": "bends C₄H₆N₃ groups"}, {"frequency_cm-1": 1047, "symmetry": "A1", "relative_intensity": null, "raman_active": true, "kinetic_energy": "H 62%, C 35%", "motion": "bends C₄H₆N₃ groups"}, {"frequency_cm-1": 1048, "symmetry": "E (⊥ c)", "relative_intensity": 13, "raman_active": true, "kinetic_energy": "H 60%, C 37%", "motion": "bends C₄H₆N₃ groups"}, {"frequency_cm-1": 1052, "symmetry": "B2 (∥ c)", "relative_intensity": 0, "raman_active": true, "kinetic_energy": "H 61%, C 36%", "motion": "bends C₄H₆N₃ groups"}, {"frequency_cm-1": 1055, "symmetry": "A2", "relative_intensity": null, "raman_active": false, "kinetic_energy": "H 61%, C 36%", "motion": "bends C₄H₆N₃ groups"}, {"frequency_cm-1": 1106, "symmetry": "A2", "relative_intensity": null, "raman_active": false, "kinetic_energy": "N 76%, C 20%"}, {"frequency_cm-1": 1107, "symmetry": "E (⊥ c)", "relative_intensity": 0, "raman_active": true, "kinetic_energy": "N 76%, C 19%"}, {"frequency_cm-1": 1111, "symmetry": "B2 (∥ c)", "relative_intensity": 0, "raman_active": true, "kinetic_energy": "N 75%, C 19%"}, {"frequency_cm-1": 1116, "symmetry": "B1", "relative_intensity": null, "raman_active": true, "kinetic_energy": "N 92%", "motion": "stretches Zn–N"}, {"frequency_cm-1": 1119, "symmetry": "E (⊥ c)", "relative_intensity": 0, "raman_active": true, "kinetic_energy": "N 92%", "motion": "stretches Zn–N"}, {"frequency_cm-1": 1120, "symmetry": "A1", "relative_intensity": null, "raman_active": true, "kinetic_energy": "N 91%", "motion": "stretches Zn–N"}, {"frequency_cm-1": 1148, "symmetry": "A1", "relative_intensity": null, "raman_active": true, "kinetic_energy": "N 90%", "motion": "stretches N–N"}, {"frequency_cm-1": 1149, "symmetry": "E (⊥ c)", "relative_intensity": 8, "raman_active": true, "kinetic_energy": "N 90%", "motion": "stretches N–N"}, {"frequency_cm-1": 1150, "symmetry": "B1", "relative_intensity": null, "raman_active": true, "kinetic_energy": "N 90%", "motion": "stretches N–N"}, {"frequency_cm-1": 1349, "symmetry": "B2 (∥ c)", "relative_intensity": 34, "raman_active": true, "kinetic_energy": "C 49%, N 29%, H 22%", "motion": "stretches C–N antisymmetrically"}, {"frequency_cm-1": 1351, "symmetry": "E (⊥ c)", "relative_intensity": 18, "raman_active": true, "kinetic_energy": "C 51%, N 31%, H 18%", "motion": "stretches C–N antisymmetrically"}, {"frequency_cm-1": 1353, "symmetry": "A2", "relative_intensity": null, "raman_active": false, "kinetic_energy": "C 52%, N 34%", "motion": "stretches C–N antisymmetrically"}, {"frequency_cm-1": 1383, "symmetry": "B1", "relative_intensity": null, "raman_active": true, "kinetic_energy": "H 79%, C 18%", "motion": "bends C₄H₆N₃ groups"}, {"frequency_cm-1": 1384, "symmetry": "E (⊥ c)", "relative_intensity": 0, "raman_active": true, "kinetic_energy": "H 74%, C 20%", "motion": "bends C₄H₆N₃ groups"}, {"frequency_cm-1": 1385, "symmetry": "B2 (∥ c)", "relative_intensity": 0, "raman_active": true, "kinetic_energy": "H 70%, C 24%", "motion": "bends C₄H₆N₃ groups"}, {"frequency_cm-1": 1387, "symmetry": "E (⊥ c)", "relative_intensity": 9, "raman_active": true, "kinetic_energy": "H 79%, C 18%", "motion": "bends C₄H₆N₃ groups"}, {"frequency_cm-1": 1396, "symmetry": "A2", "relative_intensity": null, "raman_active": false, "kinetic_energy": "H 78%, C 18%", "motion": "bends C₄H₆N₃ groups"}, {"frequency_cm-1": 1396, "symmetry": "A1", "relative_intensity": null, "raman_active": true, "kinetic_energy": "H 77%, C 19%", "motion": "bends C₄H₆N₃ groups"}, {"frequency_cm-1": 1424, "symmetry": "A1", "relative_intensity": null, "raman_active": true, "kinetic_energy": "H 50%, C 38%", "motion": "bends C₄H₆N₃ groups"}, {"frequency_cm-1": 1427, "symmetry": "E (⊥ c)", "relative_intensity": 100, "raman_active": true, "kinetic_energy": "H 53%, C 36%", "motion": "bends C₄H₆N₃ groups"}, {"frequency_cm-1": 1440, "symmetry": "B1", "relative_intensity": null, "raman_active": true, "kinetic_energy": "H 56%, C 34%", "motion": "bends C₄H₆N₃ groups"}, {"frequency_cm-1": 1452, "symmetry": "A2", "relative_intensity": null, "raman_active": false, "kinetic_energy": "H 76%, C 20%", "motion": "bends C₄H₆N₃ groups"}, {"frequency_cm-1": 1452, "symmetry": "B2 (∥ c)", "relative_intensity": 2, "raman_active": true, "kinetic_energy": "H 81%", "motion": "bends C₄H₆N₃ groups"}, {"frequency_cm-1": 1454, "symmetry": "E (⊥ c)", "relative_intensity": 14, "raman_active": true, "kinetic_energy": "H 81%, C 15%", "motion": "bends C₄H₆N₃ groups"}, {"frequency_cm-1": 1468, "symmetry": "E (⊥ c)", "relative_intensity": 12, "raman_active": true, "kinetic_energy": "H 93%", "motion": "bends C₄H₆N₃ groups"}, {"frequency_cm-1": 1470, "symmetry": "A2", "relative_intensity": null, "raman_active": false, "kinetic_energy": "H 96%", "motion": "bends C₄H₆N₃ groups"}, {"frequency_cm-1": 1472, "symmetry": "B2 (∥ c)", "relative_intensity": 16, "raman_active": true, "kinetic_energy": "H 95%", "motion": "bends C₄H₆N₃ groups"}, {"frequency_cm-1": 1479, "symmetry": "E (⊥ c)", "relative_intensity": 13, "raman_active": true, "kinetic_energy": "H 77%, C 20%", "motion": "bends C₄H₆N₃ groups"}, {"frequency_cm-1": 1479, "symmetry": "A1", "relative_intensity": null, "raman_active": true, "kinetic_energy": "H 55%, C 40%", "motion": "bends C₄H₆N₃ groups"}, {"frequency_cm-1": 1483, "symmetry": "B1", "relative_intensity": null, "raman_active": true, "kinetic_energy": "H 86%", "motion": "bends C₄H₆N₃ groups"}, {"frequency_cm-1": 1488, "symmetry": "B1", "relative_intensity": null, "raman_active": true, "kinetic_energy": "C 59%, H 34%"}, {"frequency_cm-1": 1489, "symmetry": "E (⊥ c)", "relative_intensity": 0, "raman_active": true, "kinetic_energy": "C 50%, H 45%"}, {"frequency_cm-1": 1490, "symmetry": "A1", "relative_intensity": null, "raman_active": true, "kinetic_energy": "H 66%, C 30%", "motion": "bends C₄H₆N₃ groups"}, {"frequency_cm-1": 1508, "symmetry": "E (⊥ c)", "relative_intensity": 13, "raman_active": true, "kinetic_energy": "C 62%, N 24%", "motion": "stretches C–N"}, {"frequency_cm-1": 1510, "symmetry": "B2 (∥ c)", "relative_intensity": 28, "raman_active": true, "kinetic_energy": "C 63%, N 25%", "motion": "stretches C–N"}, {"frequency_cm-1": 1510, "symmetry": "A2", "relative_intensity": null, "raman_active": false, "kinetic_energy": "C 61%, N 23%, H 16%", "motion": "stretches C–N"}, {"frequency_cm-1": 1537, "symmetry": "E (⊥ c)", "relative_intensity": 37, "raman_active": true, "kinetic_energy": "C 57%, H 26%, N 18%", "motion": "stretches C–N"}, {"frequency_cm-1": 1540, "symmetry": "B1", "relative_intensity": null, "raman_active": true, "kinetic_energy": "C 57%, H 24%, N 19%", "motion": "stretches C–N"}, {"frequency_cm-1": 1541, "symmetry": "A1", "relative_intensity": null, "raman_active": true, "kinetic_energy": "C 54%, H 31%, N 16%", "motion": "stretches C–N"}, {"frequency_cm-1": 3028, "symmetry": "E (⊥ c)", "relative_intensity": 21, "raman_active": true, "kinetic_energy": "H 96%", "motion": "stretches C–H"}, {"frequency_cm-1": 3029, "symmetry": "A2", "relative_intensity": null, "raman_active": false, "kinetic_energy": "H 97%", "motion": "stretches C–H symmetrically"}, {"frequency_cm-1": 3029, "symmetry": "E (⊥ c)", "relative_intensity": 4, "raman_active": true, "kinetic_energy": "H 96%", "motion": "stretches C–H"}, {"frequency_cm-1": 3030, "symmetry": "B2 (∥ c)", "relative_intensity": 0, "raman_active": true, "kinetic_energy": "H 97%", "motion": "stretches C–H symmetrically"}, {"frequency_cm-1": 3030, "symmetry": "A1", "relative_intensity": null, "raman_active": true, "kinetic_energy": "H 96%", "motion": "stretches C–H"}, {"frequency_cm-1": 3032, "symmetry": "B1", "relative_intensity": null, "raman_active": true, "kinetic_energy": "H 96%", "motion": "stretches C–H"}, {"frequency_cm-1": 3097, "symmetry": "E (⊥ c)", "relative_intensity": 3, "raman_active": true, "kinetic_energy": "H 92%", "motion": "stretches C–H antisymmetrically"}, {"frequency_cm-1": 3099, "symmetry": "A2", "relative_intensity": null, "raman_active": false, "kinetic_energy": "H 92%", "motion": "stretches C–H antisymmetrically"}, {"frequency_cm-1": 3099, "symmetry": "B2 (∥ c)", "relative_intensity": 2, "raman_active": true, "kinetic_energy": "H 92%", "motion": "stretches C–H antisymmetrically"}, {"frequency_cm-1": 3104, "symmetry": "E (⊥ c)", "relative_intensity": 1, "raman_active": true, "kinetic_energy": "H 92%", "motion": "stretches C–H antisymmetrically"}, {"frequency_cm-1": 3105, "symmetry": "A1", "relative_intensity": null, "raman_active": true, "kinetic_energy": "H 92%", "motion": "stretches C–H antisymmetrically"}, {"frequency_cm-1": 3106, "symmetry": "B1", "relative_intensity": null, "raman_active": true, "kinetic_energy": "H 92%", "motion": "stretches C–H antisymmetrically"}, {"frequency_cm-1": 3141, "symmetry": "B2 (∥ c)", "relative_intensity": 2, "raman_active": true, "kinetic_energy": "H 91%", "motion": "stretches C–H antisymmetrically"}, {"frequency_cm-1": 3141, "symmetry": "E (⊥ c)", "relative_intensity": 2, "raman_active": true, "kinetic_energy": "H 91%", "motion": "stretches C–H antisymmetrically"}, {"frequency_cm-1": 3141, "symmetry": "A2", "relative_intensity": null, "raman_active": false, "kinetic_energy": "H 91%", "motion": "stretches C–H antisymmetrically"}, {"frequency_cm-1": 3146, "symmetry": "B1", "relative_intensity": null, "raman_active": true, "kinetic_energy": "H 91%", "motion": "stretches C–H antisymmetrically"}, {"frequency_cm-1": 3146, "symmetry": "E (⊥ c)", "relative_intensity": 0, "raman_active": true, "kinetic_energy": "H 91%", "motion": "stretches C–H antisymmetrically"}, {"frequency_cm-1": 3146, "symmetry": "A1", "relative_intensity": null, "raman_active": true, "kinetic_energy": "H 91%", "motion": "stretches C–H antisymmetrically"}]}, "ground_state": {"method": "r²SCAN+rVV10", "program": "dft", "energy_above_hull_meV_per_atom": 111, "magnetic_order": "none"}, "notes_on_the_results": {"notes": ["The Born charges, as means over directions and each element's atoms, are 2.25 for Zn, 0.25 for C, −0.76 for N, 0.04 for H and −1.24 for F. A line's dipole needn't follow from the mean Born charges, since their principal values run from −0.12 to 0.88 for C, from −1.36 to −0.30 for N and from −1.76 to −0.74 for F.", "The lowest vibration at Γ, at 11 cm⁻¹, is too near zero to tell whether the crystal would distort."]}, "run_times": {"this_property": ["r²SCAN+rVV10 finite-difference Γ-point phonons with their ground state (60 atoms, 24 k-points): 8.5 min on 16 vCPUs (Intel Xeon).", "r²SCAN DFPT permittivity and Born charges with their ground state (60 atoms, 24 k-points, further k-points of its own for the field's response): 24 s on 16 vCPUs (AMD EPYC).", "Together these used 2.4 vCPU-hours."]}}